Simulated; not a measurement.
{"what": "The passage of one Na atom through monolayer GaS with no defect.", "series": ["Metals through monolayer GaS with no defect (the metal changes)", "Na through openings in monolayer GaS (the opening changes)", "Na through sheets with no defect (the sheet changes)"], "method": "Plane-wave PAW DFT in our DFT code, with a smooth cutoff about 360 eV, Gaussian smearing of 0.01 eV, a dipole correction and a search for lower electronic states at each minimum and top. Structures, and every value that names no other method, are from r²SCAN+rVV10 on Γ alone, at its own lattice constant. The values of HSE06+rVV10, rev-vdW-DF2, RPBE are single points at those structures, and not their own minima or saddles. HSE06's rVV10 has our DFT code's own fitted damping. RPBE has no dispersion. Each value under energies includes the change that r²SCAN+rVV10 gave on a Γ-centred 3×3 k-mesh. The periodic cell is neutral, with one guest, and the sheet free-standing, with no substrate, metal film or field. Energies are static, with no zero-point or thermal terms, and with collinear spin and no spin–orbit coupling.", "search": "The learned potential PET-MAD-S 1.6 proposed the structures: it dropped the atom on up to ten spots of each face (or of one, where they're alike) and put it at 16 random places in the sheet, all within 2.7 Å of the cell's middle, and relaxed 4 ways through, of which 1 had its minima relaxed in DFT. The minima and tops given here were then relaxed in r²SCAN+rVV10, with every atom free and the cell fixed, the tops by a climbing elastic band. The atom was also dropped on any of the usual sites that those lacked in r²SCAN+rVV10 itself. The path is the lowest over all those hops, which may be joined through copies by symmetry. Hops that looked far lower than the highest weren't climbed. No path was tried on which the atom stays behind in place of one of the sheet's, so a lower route may exist. The landings and the path were chosen on the coarser k-mesh. In choosing the deepest minimum, one more within 0.15 eV of the lowest was also compared on the finer one.", "lab_check": "The barriers are unchecked, as we found no measured one for a metal's passage through a known opening. Against related measurements, mostly on supported sheets or bulk crystals, r²SCAN+rVV10 missed two of our marks. Taking a top under the free atom's energy plus 0.3 eV as passable, it gave 4 of 5 reported outcomes (3 of them inferred with DFT's help), but not the only one that was blocked, Au at bilayer silica. For K on graphene it gave a binding 46% (0.46 eV) stronger, and a height just over 7% lower, than those on graphite, against marks of 25% and 7%. It met our marks on 6 bond lengths in graphene's holes (1.2% off on average; 4 are EXAFS fits of N-doped carbon powders) and on adatoms' sites and magnetism (5 of 6 right, but not Co's site).", "known_errors": "The search can miss a lower path or minimum. A second one, with other random starts and twice the effort, moved 5 of 58 random cases' barriers by over 0.1 eV: one down by 0.4 eV (53%), and four up by 8 to 14%. Another learned potential led DFT to a barrier over 0.1 eV lower in 2 of 27 (by 4 to 5%), and to such a deeper minimum in 1 of 28 (by 7% of its binding). Cells about twice as large moved 10 barriers by 0.05 eV on average (1.5% of their mean, but 45% of the smallest), and their binding energies by up to 7%, though the cases that depend most on the k-mesh weren't among them. In 4 cases VASP, on the same structures, differed by up to 0.02 eV in the barrier (at most 8%) and up to 0.13 eV in the binding energy (29% of that one).", "definitions": "A minimum counts if the guest has pulled none of the sheet's atoms from its place, or else only where no other was found. A landing is the lowest such one that an atom dropped from that side relaxed into, which can lie within the sheet, or at which the proposed paths stopped at over 2.8 Å from the middle on that side, if the way from there has the same top. A barrier is the path's top over that landing, so it leaves out the energy to get away again afterwards. The binding energy is the free atom's and the empty sheet's, less that of the deepest minimum that counts, which needn't lie on the path. A height is over the sheet's middle plane, as that lies about the atom. The solid metal is bcc Na. An atom is out of its place if it has lost over half of its bonds or, except at a landing, if the guest has taken its site. Such exchanges weren't searched for, and can lie much deeper.", "empty_sheet": {"cell": "Ga32S32", "unstrained_lattice_constant_A": 3.577, "faces_are_alike": true, "widest_straight_channel_radius_to_the_nuclei_A": 2.06, "cell_moment_muB": {"r²SCAN+rVV10": 0.0, "HSE06+rVV10": 0.0, "rev-vdW-DF2": 0.0, "RPBE": 0.0}, "highest_filled_and_lowest_empty_level_from_the_upper_vacuum_eV": {"r²SCAN+rVV10": [-6.58, -3.68], "HSE06+rVV10": [-6.94, -3.62]}}, "free_atom_moment_muB": {"r²SCAN+rVV10": 1.0, "HSE06+rVV10": 1.0, "rev-vdW-DF2": 1.0, "RPBE": 1.0}, "energies": {"barrier_from_above_eV": {"r²SCAN+rVV10": 2.29, "HSE06+rVV10": 2.31, "rev-vdW-DF2": 2.28, "RPBE": 2.29}, "binding_energy_eV": {"r²SCAN+rVV10": 0.87, "HSE06+rVV10": 0.81, "rev-vdW-DF2": 0.76, "RPBE": 0.49}, "top_over_the_free_atom_eV": {"r²SCAN+rVV10": 1.42, "HSE06+rVV10": 1.51, "rev-vdW-DF2": 1.53, "RPBE": 1.8}, "deepest_minimum_over_the_solid_metal_eV": {"r²SCAN+rVV10": 0.27}, "top_over_the_solid_metal_eV": {"r²SCAN+rVV10": 2.55}}, "agreement": {"barrier_from_above": "The 4 functionals span 0.03 eV (1% of r²SCAN+rVV10's value), and agree on the sign.", "binding_energy": "The 4 functionals span 0.38 eV (44% of r²SCAN+rVV10's value), and agree on the sign.", "top_over_the_free_atom": "The 4 functionals span 0.38 eV (27% of r²SCAN+rVV10's value), and agree on the sign."}, "rates": {"about": "log₁₀ of the passages a second of an atom at the upper landing, by Arrhenius's law with an assumed, and not calculated, attempt frequency of 10¹³ per second. It leaves out getting away on the far side, and the atom's leaving by easier ways.", "at_100_C": {"r²SCAN+rVV10": -17.9, "HSE06+rVV10": -18.2, "rev-vdW-DF2": -17.8, "RPBE": -17.9, "spread_in_decades": 0.4}, "at_400_C": {"r²SCAN+rVV10": -4.1, "HSE06+rVV10": -4.3, "rev-vdW-DF2": -4.1, "RPBE": -4.1, "spread_in_decades": 0.2}}, "landing_from_above": {"height_A": 4.17, "nearest_neighbours_A": {"S": [2.77, 2.79, 2.79]}, "guest_hirshfeld_moment_muB": 0.01, "guest_bader_charge_e": 0.9, "largest_move_of_a_sheet_atom_A": 0.1, "cell_moment_muB": {"r²SCAN+rVV10": 1.0, "HSE06+rVV10": 1.0, "rev-vdW-DF2": 1.0, "RPBE": 1.0}, "about_the_moments": "On the finer k-mesh r²SCAN+rVV10 gives the cell 0.66 μB, so these moments, and the splitting of any levels, come partly from the coarser one.", "highest_filled_and_lowest_empty_level_from_the_upper_vacuum_eV": {"r²SCAN+rVV10": [-2.83, -2.73], "HSE06+rVV10": [-2.94, -2.69]}}, "top_of_the_path": {"height_A": 1.36, "nearest_neighbours_A": {"S": [2.42, 2.76, 2.76], "Ga": [2.5, 2.91, 2.92]}, "guest_hirshfeld_moment_muB": 0.03, "guest_bader_charge_e": 0.82, "sheet_bonds_opened": ["Ga–S from 2.33 to 4.85 Å"], "largest_move_of_a_sheet_atom_A": 1.6, "cell_moment_muB": {"r²SCAN+rVV10": 1.0, "HSE06+rVV10": 1.0, "rev-vdW-DF2": 1.0, "RPBE": 1.0}, "highest_filled_and_lowest_empty_level_from_the_upper_vacuum_eV": {"r²SCAN+rVV10": [-5.47, -4.8], "HSE06+rVV10": [-5.64, -4.7]}, "energy_of_bending_the_sheet_alone_eV": 3.43}, "path": {"about": "From above to below, in r²SCAN+rVV10, without the finer mesh. Energies count from the landing from above, and the images' include the smearing's entropy.", "steps": [{"minimum_eV": 0.0, "height_A": 4.17, "nearest_neighbours_A": {"S": [2.77, 2.79, 2.79]}}, {"hop": "climbed", "top_eV": 2.27, "images_height_A": [4.17, 4.3, 4.15, 3.11, 1.36, 0.63, 0.41, 0.0], "images_eV": [0.0, 0.06, 0.21, 1.33, 2.27, 2.24, 2.14, 2.21], "images_cell_moment_muB": [1.0, 1.0, 1.0, 1.0, 1.0, 1.0, 1.0, 1.0], "its_dips_relaxed": [{"minimum_eV": 2.12, "height_A": 0.29, "nearest_neighbours_A": {"Ga": [2.6, 2.66, 2.67, 2.67, 2.72, 2.85], "S": [2.69, 2.85]}}]}, {"minimum_eV": 2.21, "height_A": 0.0, "nearest_neighbours_A": {"Ga": [2.63, 2.63, 2.64, 2.64, 2.65, 2.65], "S": [2.89, 2.89]}}, {"hop": "a copy of another by symmetry", "top_eV": 2.27, "images_height_A": [-0.0, -0.41, -0.63, -1.36, -3.11, -4.15, -4.3, -4.17], "images_eV": [2.21, 2.14, 2.24, 2.27, 1.33, 0.21, 0.06, 0.0], "images_cell_moment_muB": [1.0, 1.0, 1.0, 1.0, 1.0, 1.0, 1.0, 1.0], "its_dips_relaxed": [{"minimum_eV": 2.12, "height_A": -0.29, "nearest_neighbours_A": {"Ga": [2.6, 2.66, 2.67, 2.67, 2.72, 2.85], "S": [2.69, 2.85]}}]}, {"minimum_eV": 0.0, "height_A": -4.17, "nearest_neighbours_A": {"S": [2.77, 2.79, 2.79]}}]}, "structures": {"about": "Cartesian positions in Å, from r²SCAN+rVV10, of the guest and of 24 of the sheet's atoms about its way.", "cell": [[14.308, 0.0, 0.0], [-7.154, 12.391, 0.0], [0.0, 0.0, 19.0]], "empty": ["Ga 0.00 2.07 1.22", "Ga 0.00 2.07 -1.22", "S 1.79 1.03 2.29", "S 1.79 1.03 -2.29", "S 0.00 4.13 2.29", "S 0.00 4.13 -2.29", "Ga 1.79 -1.03 1.22", "Ga 1.79 -1.03 -1.22", "S 3.58 -2.07 2.29", "S 3.58 -2.07 -2.29", "Ga 3.58 2.07 1.22", "Ga 3.58 2.07 -1.22", "S 5.37 1.03 2.29", "S 5.37 1.03 -2.29", "Ga 5.37 -1.03 1.22", "Ga 5.36 -1.03 -1.22", "S -1.79 1.03 2.29", "S -1.79 1.03 -2.29", "Ga 0.00 -4.13 1.22", "Ga 0.00 -4.13 -1.22", "Ga -1.79 -1.03 1.22", "Ga -1.79 -1.03 -1.22", "S 0.00 -2.07 2.29", "S 0.00 -2.06 -2.29"], "landing_from_above": ["Na 0.02 0.01 4.13", "Ga -0.01 2.11 1.14", "Ga -0.01 2.08 -1.28", "S 1.77 1.02 2.24", "S 1.80 1.04 -2.31", "S 0.00 4.12 2.30", "S 0.00 4.15 -2.31", "Ga 1.83 -1.07 1.14", "Ga 1.80 -1.05 -1.28", "S 3.57 -2.06 2.30", "S 3.60 -2.07 -2.31", "Ga 3.65 2.10 1.21", "Ga 3.60 2.07 -1.22", "S 5.36 1.02 2.32", "S 5.37 1.03 -2.28", "Ga 5.37 -1.03 1.23", "Ga 5.36 -1.03 -1.21", "S -1.78 1.02 2.25", "S -1.80 1.03 -2.32", "Ga 0.01 -4.18 1.21", "Ga 0.01 -4.13 -1.22", "Ga -1.82 -1.05 1.15", "Ga -1.80 -1.04 -1.28", "S 0.00 -2.05 2.25", "S 0.00 -2.07 -2.32"], "top_of_the_path": ["Na 1.79 -0.11 1.35", "Ga 0.06 2.24 1.51", "Ga 0.02 2.07 -0.98", "S 1.79 1.73 2.93", "S 1.79 1.07 -2.16", "S -0.08 4.35 2.37", "S 0.02 4.09 -2.16", "Ga 1.79 -2.44 0.46", "Ga 1.79 -1.15 -1.58", "S 3.52 -2.11 2.14", "S 3.68 -2.13 -2.51", "Ga 3.51 2.24 1.51", "Ga 3.56 2.07 -0.98", "S 5.35 1.01 2.32", "S 5.30 1.08 -2.19", "Ga 5.32 -1.03 1.17", "Ga 5.35 -1.04 -1.27", "S -1.77 1.01 2.32", "S -1.73 1.08 -2.20", "Ga -0.06 -4.23 1.15", "Ga -0.02 -4.17 -1.33", "Ga -1.75 -1.03 1.17", "Ga -1.78 -1.04 -1.27", "S 0.06 -2.11 2.14", "S -0.10 -2.13 -2.51"]}, "run_times": ["relaxation with r²SCAN+rVV10 in our DFT code (4 atoms): 8 s on 8 vCPUs (AMD EPYC).", "starting structures, relaxed by the learned potential PET-MAD-S 1.6 (64 atoms): 28 s on 4 vCPUs (AMD EPYC).", "r²SCAN+rVV10 relaxations in our DFT code, with searches for lower electronic states, 8 runs (64 to 65 atoms): 24 to 85 s each on 16 vCPUs (AMD EPYC).", "a search for resting places and paths, by the learned potential PET-MAD-S 1.6 (65 atoms): 269 s on 8 vCPUs (Intel Xeon).", "r²SCAN+rVV10 climbing elastic band in our DFT code, with a search for lower electronic states at its top (65 atoms): 569 s on 16 vCPUs (AMD EPYC).", "single points in our DFT code, with searches for lower electronic states, by r²SCAN+rVV10, rev-vdW-DF2, RPBE, 5 runs (1 to 65 atoms): 26 to 645 s each on 16 vCPUs (AMD EPYC, Intel Xeon Platinum 8259CL).", "HSE06+rVV10 single point in our DFT code, started from r²SCAN+rVV10's, with searches for lower electronic states, 3 runs (64 to 65 atoms): 15 to 24 s each on one H200.", "single points in our DFT code, with searches for lower electronic states, by r²SCAN+rVV10 (64 atoms): 23 s on 16 vCPUs (AMD EPYC).", "HSE06+rVV10 single point in our DFT code, started from r²SCAN+rVV10's, with searches for lower electronic states (1 atoms): 19 s on one H100.", "r²SCAN+rVV10 relaxation of the solid metal in our DFT code (1 atoms): 7 s on 8 vCPUs (AMD EPYC)."]}